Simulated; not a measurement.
{"molecule": "SnClI3", "what": "The cross section and rate for the ionisation of chlorotriiodotin by electrons, with its polarisability, in the gas", "formula": "ClI3Sn", "about": "Each species is calculated as one molecule in vacuum, in its lowest form found. Molecules are chosen to fill series, and some have never been made.", "series": ["The ions of MClI3, in the gas", "The ions of SnI3X, in the gas", "The ions of SnClX3, in the gas", "The ions of SnCl₄₋ₙIₙ, in the gas", "The ions of SnClIₙ, in the gas"], "method": {"structure": "The lowest form found of the neutral, a singlet, from starts that the learned potential OrbMol-v2 proposed. It was relaxed in ωB97X-D3(BJ), in PySCF.", "cross_section": "The binary-encounter-Bethe (BEB) model of Kim and Rudd (Phys. Rev. A 50, 3954), a formula with no fitted constant, on the binding and kinetic energies of Hartree–Fock orbitals from PySCF 2.15.1. Those are in def2-TZVP. The level with the largest share (57%) of the orbital that ωB97X-D3(BJ)'s ion lacks is moved to ωB97M-V's vertical ionisation energy, as is any that lies above that, and the others keep Hartree–Fock's energies, which are often too deep. The rates depend strongly on those levels, so they're rougher than the peak. It's the total over all the ions that a collision gives, but leaves out excitation followed by autoionisation. Orbitals of like energies are listed together. Atoms beyond Ne have that basis uncontracted, and SBKJC core potentials, after Huo and Kim (Chem. Phys. Lett. 319, 576). Ionisation from those cores is left out.", "on_G₀W₀'s_levels": "The same sum, on ωB97X-D3(BJ)'s orbitals in that basis, with their binding energies from PySCF's G₀W₀ (density-fitted, by analytic continuation), and with no level moved. Each estimates a band of the photoelectron spectrum, without spin–orbit coupling, though beyond about 20 eV a real band often breaks up into satellites. Levels that DFT puts deeper than 40 eV only keep DFT's energies, and are marked so. A level's make-up is Löwdin's, in the free atoms' orbitals.", "dipole_and_polarisability": "ωB97M-V without its VV10 term, in PySCF, with all electrons in x2c-TZVPPall and diffuse functions. The polarisability is the electronic part alone, from the dipole in small static fields."}, "checks_against_measurements": ["On 13 measured peak cross sections of main-group molecules (etchants, CO2 and halides of Si, Ga, Ge and Sn), BEB on Hartree–Fock's levels is off by a mean of 1.54 Å² (20.6%), and it misses the limits that were set beforehand (20% in values, 50% in their differences, and 85% of those with the right sign). Its mean signed error is -9.8%, and its largest is 3.71 Å². Its differences between related molecules are 38% off, and 10 of the 11 that are clearly not zero have the right sign. On those 13, BEB on G₀W₀'s levels is off by 22.7%, and misses the limits too. On 7 more (alcohols, oxides of nitrogen and C2H2), which are too few to judge, the two are off by 12.5% and 20.6%, or 16.1% and 19.5% with a rough value for SiMe4.", "The rates, and the cross sections away from the peak, aren't checked.", "On 240 measured photoelectron bands up to 20 eV, of 50 small closed-shell molecules with no metal (matched in order), G₀W₀ is off by a mean of 0.24 eV (1.6%) and at most 1.0 eV, which passes the limit of 3% that was set beforehand. On 58 measured first bands of closed shells, many with heavy atoms, G₀W₀ is off by a mean of 0.15 eV (1.3%) and at most 0.5 eV, which passes the limit of 3% that was set beforehand. Radicals' aren't checked.", "On 16 measured polarisabilities (of hydrides, halides, three metallocenes and OsO4), ωB97M-V is off by a mean of 0.31 Å³ (3.6%), which passes the limit of 6% that was set beforehand, as do its trends. It had no case like this one, so this counts as unchecked."], "vertical_ionisation_energy_eV": {"ωB97M-V": 9.83, "PBE0-D3(BJ)": 9.39, "r²SCAN-D4": 9.19, "B2GP-PLYP-D3(BJ)": 9.75, "CCSD(T)": 9.75}, "Hartree–Fock_orbitals_[binding_eV,kinetic_eV,electrons]": [[10.5, 13.9, 2, "moved to the ionisation energy"], [10.7, 13.7, 4], [11.0, 13.4, 6], [12.2, 16.6, 4], [13.6, 17.7, 4], [13.9, 17.3, 2], [17.6, 13.0, 2], [24.8, 10.2, 4], [25.6, 9.0, 2], [29.8, 13.8, 2]], "BEB_cross_section_Å²": {"10 eV": 0.0345, "12 eV": 1.36, "15 eV": 5.2, "20 eV": 10.9, "30 eV": 17.2, "50 eV": 20.9, "70 eV": 20.8, "100 eV": 19.1, "200 eV": 13.9, "500 eV": 7.66, "1000 eV": 4.52}, "its_peak": {"eV": 57, "Å²": 21.1}, "BEB_rate_coefficient_for_Maxwellian_electrons_m³_per_s": {"kT = 2 eV": {"value": 7.7e-16, "with_the_methods'_highest_and_lowest_ionisation_energies": [7.7e-16, 8.8e-16]}, "kT = 3 eV": {"value": 6.3e-15, "with_the_methods'_highest_and_lowest_ionisation_energies": [6.3e-15, 6.8e-15]}, "kT = 5 eV": {"value": 3.8e-14, "with_the_methods'_highest_and_lowest_ionisation_energies": [3.8e-14, 4e-14]}, "kT = 10 eV": {"value": 1.8e-13, "with_the_methods'_highest_and_lowest_ionisation_energies": [1.8e-13, 1.8e-13]}}, "on_G₀W₀'s_levels": {"G₀W₀_levels_[binding_eV,kinetic_eV,electrons,make-up]": [[10.2, 14.0, 6, "99% I 5p"], [10.6, 13.8, 6, "93% I 5p"], [11.6, 19.0, 4, "57% Cl 3p, 39% I 5p"], [12.7, 15.1, 4, "41% I 5p, 35% Cl 3p"], [13.1, 17.5, 2, "51% Cl 3p, 26% I 5p"], [16.3, 12.6, 2, "33% Sn 5s, 27% I 5p"], [21.5, 10.4, 4, "87% I 5s"], [22.2, 9.3, 2, "75% I 5s"], [25.1, 13.6, 2, "83% Cl 3s"]], "BEB_cross_section_Å²": {"12 eV": 1.92, "15 eV": 6.36, "20 eV": 12.4, "30 eV": 19.4, "50 eV": 23.1, "70 eV": 22.8, "100 eV": 20.8, "200 eV": 15.1, "500 eV": 8.23, "1000 eV": 4.84}, "its_peak": {"eV": 56, "Å²": 23.2}, "BEB_rate_coefficient_for_Maxwellian_electrons_m³_per_s": {"kT = 2 eV": 9.8e-16, "kT = 3 eV": 7.6e-15, "kT = 5 eV": 4.5e-14, "kT = 10 eV": 2e-13}, "agreement": "Its first level, at 10.07 eV, is within 1% of ωB97M-V's vertical ionisation energy without its spin–orbit shift. Its peak is 10% above that on Hartree–Fock's levels, and its rate at kT = 3 eV is 22% above theirs."}, "in_ωB97M-V": {"dipole_moment_D": 1.1, "mean_polarisability_Å³": 23.9}, "atoms_in_ωB97X-D3(BJ)_Å": "Sn 0.000 0.000 0.000; Cl -1.551 -1.034 -1.346; I 2.317 -0.139 -1.191; I -0.741 2.480 0.324; I 0.059 -1.257 2.285", "run_times": ["ωB97X-D3(BJ) relaxations of a neutral species, with its vibrations, and its single points in four functionals and with spin–orbit coupling, and its ions at that structure, its Hartree–Fock orbitals and its dipole in small fields, in PySCF (5 atoms): 760 s on 8 vCPUs (AMD EPYC).", "ωB97X-D3(BJ) single points of a neutral and its cation, with the neutral's Hartree–Fock orbitals and G0W0 levels, in PySCF (5 atoms): 177 s on 8 vCPUs (Intel Xeon)."]}